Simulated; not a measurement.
{"formula": "MgS", "space_group": "F-43m", "property": "point defect", "of": {"defect": "Li on Mg's site"}, "method": {"name": "DD-RSH-CAM supercell at one k-point, with the atoms held where r²SCAN left them after a search in PBEsol, and corrected for its size", "program": "VASP 6.6.1, with our DFT code for the band gap and the permittivities, and pydefect 0.10.1 for the correction", "known_error": "Four deep acceptors' levels were 0.4 to 1.2 eV deeper than measured."}, "notes": ["VASP then ran DD-RSH-CAM on four of the defect's structures and on the perfect cell, with the atoms held. Those are the states that were stable in r²SCAN or might become so, and the hybrid hasn't tested any other charge. The valence-band top is the perfect cell's highest level, moved by r²SCAN's step from its k-point to the true top, and the gap of 5.6 eV is DD-RSH-CAM's by our DFT code. DD-RSH-CAM's share of exact exchange falls from 100% at short range to 27% at long range, which is the inverse of the crystal's electronic permittivity, and is half way between at 0.4 Å.", "The remaining notes are on the crystal's structure and ground state.", "The gap in r²SCAN is typically 20 to 30% too narrow, by our tests."], "caution": "Some of these results are doubtful; see the notes after them.", "structure": {"cell": {"a": 5.663}, "sites": [["Mg", "4a", 0, 0, 0], ["S", "4c", 0.25, 0.25, 0.25]], "relaxed_in": "r²SCAN", "starting_structure": "a calculated one from the Open Quantum Materials Database"}, "values": {"stable_charges": null, "transition_levels": null}, "ground_state": {"method": "r²SCAN", "program": "our DFT code", "energy_above_hull_meV_per_atom": 31, "magnetic_order": "none"}, "notes_on_the_results": {"notes": ["Charges from +3 to −1 were calculated, in a supercell of 54 atoms whose images lie 12.0 Å apart. There, at one mean-value k-point, away from Γ, VASP relaxed 16 defect structures with PBEsol, and then, with r²SCAN, the best at each charge that the defect held. A relaxation stops, often at its first step in the second functional, once it is predicted to gain under 4 meV more in the first or 8 meV in the second, and that gain is counted. One that runs out of steps may have up to 50 meV left. The size correction (after Kumagai and Oba) uses a static permittivity of 6.2.", "Its levels in DD-RSH-CAM aren't settled, since not every run finished soundly.", "Counting from the valence-band top, the study from r²SCAN's energies, in HSE06's gap of 4.5 eV, has (+1/0) unsettled at 0.22 eV; (0/−1) at 1.47 eV. That puts (0/−1) 3.05 eV below HSE06's conduction-band bottom. That study's energy at a charge of 0 isn't plain r²SCAN's, whose self-interaction tends to spread a carrier. The trapped hole's energy is taken from its orbital, as calculated in the same structure without that carrier.", "These further numbers aren't settled. By DD-RSH-CAM's own states, at +1, 0 and −1, the metastable (0/−1) lies 1.57 eV above the valence-band top, and (+1/−1) lies 1.67 eV above the valence-band top.", "The remaining notes are on the crystal's structure and ground state.", "The crystal lies 31 meV per atom above another structure of this formula, a measured one (COD 9008672) in space group Fm-3m."]}, "run_times": {"this_property": ["Our DFT code, r²SCAN DFPT permittivity and Born charges with their ground state (2 atoms, 6×6×6 k-mesh, further k-points of its own for the field's response): 6 s on 4 vCPUs (Intel Xeon Platinum 8488C).", "Our DFT code, RPA@r²SCAN dielectric matrix at one q-point with its ground state (2 atoms, 2×2×2 k-mesh, 407 empty bands, 150 eV screening cutoff): 2 s on 4 vCPUs (AMD EPYC).", "Our DFT code, DD-RSH-CAM single point (2 atoms, 5×5×5 k-mesh): 3 s on 16 vCPUs (AMD EPYC).", "Our DFT code, DD-RSH-CAM's screened stand-in single point with band energies (2 atoms, 5×5×5 k-mesh, bands at 2 k-points): 5 s on 16 vCPUs (AMD EPYC).", "Our DFT code, r²SCAN single point (2 atoms, 6×6×6 k-mesh): 3 s on 4 vCPUs (Intel Xeon Platinum 8488C).", "Our DFT code, HSE06 single point with band energies (2 atoms, 5×5×5 k-mesh, bands at 2 k-points): 6 s on 16 vCPUs (AMD EPYC).", "Our DFT code, r²SCAN single point with band energies (2 atoms, 7×7×7 k-mesh, bands at 4 k-points): 3 s on 4 vCPUs (AMD EPYC 9R45).", "Our DFT code, r²SCAN DFPT Γ-point phonons, permittivity and Born charges with their ground state (2 atoms, 6×6×6 k-mesh, further k-points of its own for the field's response): 6 s on 4 vCPUs (Intel Xeon 6975P-C).", "pydefect, finite-size charge corrections, 22 runs: 2 to 3 s each on 4 vCPUs (AMD EPYC), summing to 46 s.", "Its runs, timed or not, include those on the perfect crystal, and the semilocal search for the defect's structures."]}}